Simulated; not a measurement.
{"formula": "In2S3", "space_group": "Imm2", "property": "relaxed structure and formation energy", "method": {"name": "r²SCAN+rVV10", "program": "dft", "known_error": "On compounds with a large volume per atom in our tests, it missed measured formation enthalpies by 0.06 eV per atom and volumes by 1.7% on average. Its competing phases and elements may have used any of our builds. Put on one zero, their energies agreed within 0.13 meV per atom in nine of ten, but about one magnetic run in fifty ended in another state."}, "notes": ["A learned potential took the relaxation's first steps, and DFT finished it. No distortion of lower symmetry was looked for, except any that an order of spins or orbitals brings, so the crystal may be unstable against one.", "The hull is built from a list of measured and predicted phases of these elements, in the same method. Most of those were relaxed by a learned potential and then loosely by DFT, which in a few left the potential's cell as it was.", "A label such as S1 counts that element's sites, in the structure's order.", "The formation energy is relative to fcc In and orthorhombic S₈.", "The gap in r²SCAN+rVV10 is typically 20 to 30% too narrow, by our tests."], "values": {"formation_energy_eV_per_atom": -0.704, "energy_above_hull_meV_per_atom": 69, "cohesive_energy_eV_per_atom": 3.61, "band_gap_eV": 1.19, "gap_is_direct": false, "least_direct_gap_eV": 1.26, "density_g_per_cm3": 4.18, "volume_Å3_per_atom": 25.87, "magnetic_order": "none", "dimensions_of_bonding": 3, "is_polar": true, "nearest_neighbours_Å": {"In–S": 2.39}, "neighbours": {"In": "4 S (1 at 2.39, 1 at 2.50 and 2 at 2.51 Å) [InS₄ tetrahedron, angles 104 to 113°]", "S1": "2 In at 2.39 Å (103° apart)", "S2": "3 In (1 at 2.50 and 2 at 2.51 Å)"}, "shortest_distances_of_other_pairs_Å": {"In–In": 3.75}, "lowest_mixture_of_other_formulas": [{"formula": "In11S16", "space_group": "P-4m2", "share_of_atoms": 0.982, "formation_energy_eV_per_atom": -0.751, "structure_is_from": "the Materials Project"}, {"formula": "S", "share_of_atoms": 0.018}], "energy_above_that_mixture_meV_per_atom": 33}, "measured": ["Measured on In2S3 (beta, tetragonal, I41/amd): band gap 2.0 eV (single crystal, optical absorption).", "Measured on In2S3 (I41/amd): band gap 2.12 eV (powder, optical characterisation).", "Measured on In2S3 (β, I41/amd): band gap 2.0 eV.", "Measured on In2S3 (I41/amd): cohesive energy 3.45 eV per atom (heats of formation).", "Measured on In2S3 (β, I41/amd): density 4.63 g/cm³ (300 K).", "Measured on In2S3 (β, I41/amd): density 4.61 g/cm³.", "Measured on In2S3 (I41/amd): formation enthalpy -82.8 kcal/mol (Knudsen mass spectrometry).", "Measured on In2S3 (SOL-A): formation enthalpy -85 kcal/mol (298 K).", "Measured on In2S3 (I41/amd): formation enthalpy -85 kcal/mol (298 K).", "Measured on In2S3 (β, I41/amd): smallest direct gap 2.03 eV (300 K, optical).", "Measured on In2S3 (β, tetragonal, spinel type, I41/amd): smallest direct gap 2.03 eV.", "Measured on In2S3 (R-3c): volume 21.83 Å³/atom (diffraction)."], "structure": {"cell": {"a": 3.944, "b": 11.964, "c": 5.482}, "sites": [["In", "4d", 0, 0.1565, 0], ["S", "2a", 0, 0, 0.2718], ["S", "4d", 0, 0.3409, 0.2165]], "relaxed_in": "r²SCAN+rVV10", "before_relaxation": {"source": "a calculated one from the Alexandria database", "space_group": "Imm2", "cell": {"a": 3.994, "b": 12.157, "c": 5.696}, "sites": [["In", "4d", 0, 0.1575, 0], ["S", "2a", 0, 0, 0.2583], ["S", "4d", 0, 0.3376, 0.2247]]}}, "notes_on_the_results": {"notes": ["Through its 4 S, In shares corners with 7 In (In–S–In 103 to 108°).", "The crystal lies 69 meV per atom above another structure of this formula, a measured one (COD 4000813) in space group I4_1/amd. That structure has a formation energy of −0.772 eV per atom and 23.7 Å³ per atom, and is listed with 40 atoms in its primitive cell. On its own mesh of k-points, that structure's gap is 1.5 eV in r²SCAN+rVV10.", "No moments survive from a start with parallel spins.", "The band gap is indirect, from the zone-boundary point k = (0, 1, 0) to Γ. The least direct gap lies at Γ. Here k is in the reciprocal axes of the conventional cell."]}, "run_times": {"relaxation_and_ground_state": ["The learned potential PET-MAD, first guess at the structure, which DFT may not use (5 atoms): 14 s on 4 vCPUs (AMD EPYC).", "r²SCAN+rVV10 single point, 2 runs (5 atoms): 8 s (64 k-points, spin-polarised) and 9 s (320 k-points) on 4 vCPUs (AMD EPYC).", "r²SCAN+rVV10 relaxation (5 atoms, 64 k-points, 6 steps): 9 s on 4 vCPUs (AMD EPYC).", "r²SCAN+rVV10 single point with band energies, 2 runs (5 atoms, 72 k-points): 7 s (bands at 8 k-points) and 9 s (bands at 96 k-points) on 4 vCPUs (AMD EPYC).", "Together these used 3.7 vCPU-minutes."]}}